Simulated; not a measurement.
{"formula": "ZnFe2O4", "space_group": "Fd-3m", "property": "the optical frequencies, with the atoms that move in each", "method": {"name": "lattice dynamics at Γ, starting from the crystal as relaxed in r²SCAN+D3", "program": "our DFT code", "run_in": "r²SCAN+D3", "as_run": ["Our DFT code calculated the vibrations at Γ from displacements in r²SCAN+D3, for the relaxed crystal, in its magnetic order and averaged over that order's domains."], "in_general": "The harmonic frequencies at the zone centre of the primitive cell are calculated in the ground state's own method and magnetic order, for a metal or an insulator. They leave out the longitudinal shift, anharmonicity and the rest of the zone, so they can't show that a crystal is stable. Against 15 or more crystals' measurements, r²SCAN's and HSE06's highest frequency was typically 2 or 3% off, more if soft. Our DFT code gives the force constants, or VASP the forces on displaced atoms, from which our own scripts take them. The scripts impose the crystal's symmetry and the acoustic sum rule, and find the modes."}, "notes": ["Our DFT code calculated the vibrations at Γ from displacements in r²SCAN+D3, for the relaxed crystal, in its magnetic order and averaged over that order's domains."], "values": {"lowest_optical_vibration_at_Γ_in_cm⁻¹": 105, "highest_vibration_at_Γ_without_the_longitudinal_shift_in_cm⁻¹": 657}, "structure": {"origin_choice": 2, "cell": {"a": 8.403}, "sites": [["Zn", "8a", 0.125, 0.125, 0.125], ["Fe", "16d", 0.5, 0.5, 0.5], ["O", "32e", 0.2602, 0.2602, 0.2602]], "relaxed_in": "r²SCAN+D3", "starting_structure": "a measured one from the Crystallography Open Database"}, "notes_on_the_results": {"notes": ["Optical vibrations at Γ in cm⁻¹, each with the element that has the largest share of its kinetic energy: 105 (×3, 95% Fe), 158 (×3, 49% Zn), 176 (×3, 94% Zn), 198 (×2, 99% Fe), 304 (×3, 44% O), 310 (×3, 100% O), 339 (×3, 58% Fe), 348 (×2, 100% O), 350 (×3, 95% O), 399 (94% Fe), 435 (×3, 95% O), 479 (×2, 99% O), 515 (×3, 86% O), 563 (×3, 99% O), 636 (94% O), 657 (100% O). In a polar crystal these are the transverse frequencies.", "Each element's frequency in cm⁻¹, if one of its atoms moved in every primitive cell, all in step, with the other atoms held, as a root mean square over sites and directions: Zn 201, Fe 251 and O 436. The root mean square of all the frequencies at Γ, with the three acoustic ones as zero, is 364 cm⁻¹."]}, "run_times": {"this_calculation": ["Our DFT code, r²SCAN+D3 finite-difference Γ-point phonons with their ground state (28 atoms, 72 k-points, spin-polarised): 14 min on 16 vCPUs (Intel Xeon)."]}}